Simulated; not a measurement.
{"material": "amorphous Si₇₈Zr₂₂ oxynitride with 29% N", "nominal_atomic_percent": {"N": 18.44, "O": 45.15, "Si": 28.4, "Zr": 8.01}, "how_its_cells_were_made": "The learned potential PET-MAD-S 1.6 cooled 6 melts of about 98 atoms (starting temperature 3600 to 4500 K) at 79 to 98 K/ps, with its pressure corrected to DFT's, to 45% of their starting temperature, and then to 300 K in a few ps. VASP, in r²SCAN+rVV10 without spin, then relaxed each glass's atoms and volume at 0 K. Springs kept the hot anions from pairing. So fast a quench leaves more disorder than a real glass has, and the composition may really crystallise or unmix.", "cell": "Number 3 of 6. One cell's values scatter about the glass's.", "atoms_in_the_cell": {"N": 18, "O": 43, "Si": 27, "Zr": 8}, "structure": {"method": "A learned potential's quench, last relaxed in r²SCAN+rVV10 by our DFT code.", "cubic_cell_side_angstrom": 10.729, "positions_angstrom": {"N": [[5.18, 1.18, 2.73], [3.15, 10.01, 2.24], [8.88, 10.47, 0.26], [3.68, 9.64, 8.44], [2.17, 6.89, 8.13], [8.15, 6.14, 3.48], [2.57, 2.06, 2.46], [6.49, 8.25, 4.39], [5.45, 3.78, 8.92], [2.75, 6.91, 2.01], [7.44, 4.25, 1.13], [5.99, 9.32, 1.92], [1.04, 3.0, 4.94], [10.13, 3.32, 7.73], [7.39, 5.86, 9.54], [8.93, 0.15, 8.47], [8.77, 8.81, 2.7], [4.45, 1.35, 9.03]], "O": [[8.62, 2.06, 1.88], [7.06, 3.03, 4.27], [9.29, 4.26, 5.43], [7.54, 4.24, 7.34], [10.26, 4.14, 3.13], [4.61, 3.56, 6.06], [0.61, 0.7, 2.95], [7.42, 1.0, 6.29], [8.41, 8.11, 8.37], [7.65, 0.05, 3.58], [10.46, 6.63, 2.21], [4.45, 3.78, 3.35], [1.08, 8.68, 1.48], [1.1, 2.23, 9.17], [5.08, 10.46, 5.44], [9.53, 5.83, 7.84], [6.19, 8.65, 6.99], [9.94, 7.34, 10.03], [5.38, 6.11, 0.83], [0.66, 5.64, 5.35], [3.62, 8.1, 0.09], [8.66, 9.4, 6.19], [5.3, 5.66, 7.5], [7.98, 6.92, 1.03], [2.87, 4.32, 7.97], [0.82, 4.8, 9.57], [7.13, 1.9, 10.28], [3.35, 5.59, 5.03], [6.49, 10.21, 9.4], [3.9, 8.3, 5.62], [2.31, 0.77, 4.86], [1.74, 8.92, 6.75], [7.81, 6.81, 6.13], [10.08, 0.79, 6.08], [5.92, 5.52, 4.71], [1.23, 9.46, 9.22], [3.18, 5.5, 10.32], [9.54, 3.17, 10.37], [1.39, 0.49, 0.45], [1.32, 7.85, 4.06], [4.4, 10.63, 0.22], [2.12, 0.83, 7.42], [4.63, 2.86, 0.71]], "Si": [[4.83, 10.46, 1.85], [0.05, 4.35, 4.65], [3.8, 6.52, 0.67], [1.13, 7.34, 2.55], [4.25, 2.52, 2.31], [7.83, 0.34, 9.76], [8.85, 6.65, 9.05], [6.54, 4.98, 8.37], [7.08, 6.64, 4.65], [2.31, 8.55, 8.31], [2.75, 8.58, 1.41], [7.76, 8.25, 6.86], [5.25, 2.49, 9.97], [8.72, 0.22, 6.77], [2.21, 5.46, 9.01], [7.12, 9.2, 3.08], [8.21, 2.89, 0.53], [0.01, 3.42, 9.3], [8.91, 7.16, 2.35], [1.99, 0.51, 1.92], [6.96, 5.78, 0.51], [4.43, 4.24, 7.56], [5.42, 8.84, 5.56], [1.61, 1.85, 3.87], [9.11, 4.45, 7.05], [4.58, 4.62, 4.74], [4.89, 10.44, 9.38]], "Zr": [[0.67, 2.03, 6.76], [2.4, 0.69, 9.43], [9.32, 0.05, 2.24], [8.26, 4.08, 3.16], [2.1, 6.97, 5.71], [9.96, 9.31, 9.63], [6.37, 1.28, 4.56], [3.11, 10.29, 6.17]]}}, "density": {"method": "The volume that VASP's r²SCAN+rVV10 gave after the learned potential's quench.", "known_error": "It was 4% from the measured density (root mean square) in 45 oxide glasses and dense films.", "g_per_cm3": 3.27}, "thermal_conductivity": {"method": "Calculated by the harmonic theory of Allen and Feldman, in r²SCAN+rVV10 without spin, by our plane-wave PAW DFT code. That relaxed the cell's atoms again at its volume, to 0.003 eV/Å, and found its force constants by perturbation theory, at 500 eV and Γ. They were interpolated to 4×4×4 wavevectors, with the long-ranged forces of the Born charges. A mode's diffusivity sums its couplings to the others by the heat flux, and we gave that sum's delta function a Gaussian's standard deviation of 1.6 meV, which is four spacings of the lower half of the modes. The modes have Bose–Einstein statistics, and the structure is frozen at every temperature. Anharmonicity, the long free paths of sound waves, any electrons' heat and a film's interfaces are left out.", "known_error": "It usually reads low, and it failed its check on films. For about 55 bulk oxide glasses at room temperature, it gave a median 0.8 of the measured value, and 0.65 to 1.1 for eight in ten. About a quarter of those were measured as diffusivities, which we multiplied by our own heat capacities. For 19 oxide and nitride films the median was 0.8 too, but that range was 0.5 to 1.6, and it predicted the changes between one laboratory's films no better than assuming none. In–Zn and In–Ga–Zn oxides read 0.45 to 0.75, and no oxide of Hf or Zr could be checked. Other temperatures are nearly unchecked, and the cold values can be much lower still, as Si₃N₄'s was at 100 K.", "at_300_k_w_per_m_k": 0.886, "along_x_y_and_z_at_300_k_w_per_m_k": [0.907, 0.886, 0.865], "by_temperature_w_per_m_k": {"100 K": 0.422, "150 K": 0.598, "200 K": 0.724, "250 K": 0.816, "300 K": 0.886, "400 K": 0.983, "500 K": 1.04, "600 K": 1.08}}, "dielectric_response": {"method": "Perturbation theory in r²SCAN+rVV10 by our DFT code, on a shifted 2×2×2 mesh, with the ions' part from the harmonic modes at Γ. One soft mode can dominate that part in a cell.", "known_error": "These weren't themselves checked against measurements. In 356 oxide cells both constants were a median 2% above those of a method in VASP, whose static constant erred by about 25% against measured oxides. That one was 1.6 to 1.8 times too high for five of nine films with much La or Zr, and only 0.4 to 0.6 of the four highest measured constants, those of Nb₂O₅, SrTa₂O₆, LaLuO₃ and a bismuth borate.", "electronic_dielectric_constant": 3.32, "static_dielectric_constant": 8.01, "mean_born_charges_e": {"N": -2.29, "O": -1.99, "Si": 3.33, "Zr": 4.62}}, "run_times": ["r²SCAN+rVV10 relaxation, perturbation theory with a field and Allen–Feldman sums in our DFT code (96 atoms): 378 s on 16 vCPUs (AMD EPYC)."]}